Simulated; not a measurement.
{"series": "recombinative desorption, as the crystal changes (reaction: I* + H* → HI(g); face: (110); cover of the other sites: H; site: two bonded surface atoms)", "what_changes": "the crystal", "about": "These values are gathered from the members' own records, and the series may have further members that aren't given here. A pair of members is compared in the methods that have both. The methods disagree on it if two put it in opposite orders, each by more than any stated margin, and it's otherwise too close to tell if one is within that margin. Signs are counted likewise. A percentage is null where the mean size is within the margin. Agreement between methods doesn't show that they're right.", "quantities": [{"quantity": "the barrier from the lowest earlier minimum on the surface to the saddle, in eV", "methods_and_checks": [{"for": ["Ge, at two bonded surface atoms (Ge–I and Ge–H)"], "about": "Plane-wave PAW DFT on slabs in the DFT code, with no zero-point terms. A learned potential proposed the structures, r²SCAN+rVV10 converged them, and any other method is a single point on those. This sort of step missed our check against measurements. Against 6 measured barriers to the desorption of H₂ from Si, Ge and diamond, and of HCl and HBr from Ge, with zero-point terms added and the lowest of our mechanisms for each, r²SCAN+rVV10 was off by 0.33 eV on average (15% of their mean size), and too high in 4. On the same structures the error was 0.34 eV (15%) in HSE06-D3(BJ), 0.43 eV (19%) in rev-vdW-DF2, 0.49 eV (21%) in RPBE. Of 8 differences over 0.3 eV between those cases, r²SCAN+rVV10 had the right sign in 8, and was off by 0.63 eV (39%) on average. Most of the references rest on desorption peaks with an assumed prefactor, and are uncertain by about 15%. The largest misses, on diamond, are each for one mechanism. RPBE has no dispersion term, so can put a state that dispersion binds, as it does a large adsorbed molecule, far too high. The methods' agreement is therefore also counted without it. A value “on a cluster” is a hybrid's on the slab, corrected to the named method on a cluster that is cut from it, and so isn't independent of that hybrid's."}, {"for": ["Si, at two bonded surface atoms (Si–I and Si–H)"], "about": "Plane-wave PAW DFT on slabs in the DFT code, with no zero-point terms. A learned potential proposed the structures, r²SCAN+rVV10 converged them, and any other method is a single point on those. This sort of step missed our check against measurements. Against 6 measured barriers to the desorption of H₂ from Si, Ge and diamond, and of HCl and HBr from Ge, with zero-point terms added and the lowest of our mechanisms for each, r²SCAN+rVV10 was off by 0.33 eV on average (15% of their mean size), and too high in 4. On the same structures the error was 0.34 eV (15%) in HSE06-D3(BJ), 0.43 eV (19%) in rev-vdW-DF2, 0.49 eV (21%) in RPBE. Of 8 differences over 0.3 eV between those cases, r²SCAN+rVV10 had the right sign in 8, and was off by 0.63 eV (39%) on average. Most of the references rest on desorption peaks with an assumed prefactor, and are uncertain by about 15%. The largest misses, on diamond, are each for one mechanism. RPBE has no dispersion term, so can put a state that dispersion binds, as it does a large adsorbed molecule, far too high. The methods' agreement is therefore also counted without it."}], "members": [{"member": "Ge, at two bonded surface atoms (Ge–I and Ge–H)", "r²SCAN+rVV10": 2.01, "CCSD(T) on a cluster": 2.1, "HSE06-D3(BJ)": 2.02, "rev-vdW-DF2": 1.67, "RPBE": 1.68, "ωB97M-V on a cluster": 2.12}, {"member": "Si, at two bonded surface atoms (Si–I and Si–H)", "note": "Its own record lists a doubt.", "r²SCAN+rVV10": 2.98, "HSE06-D3(BJ)": 2.96, "rev-vdW-DF2": 2.73, "RPBE": 2.6}], "agreement": {"margin": 0.03, "all methods but CCSD(T) on a cluster and RPBE and ωB97M-V on a cluster": {"on_each_member's_sign": {"agree": 2, "disagree": 0}, "on_each_pair's_order": {"agree": 1, "disagree": 0}}, "all methods": {"on_each_member's_sign": {"agree": 2, "disagree": 0}, "on_each_pair's_order": {"agree": 1, "disagree": 0}}, "HSE06-D3(BJ) against r²SCAN+rVV10": {"on_each_member's_sign": {"agree": 2, "disagree": 0}, "on_each_pair's_order": {"agree": 1, "disagree": 0}, "mean_difference": -0.005, "mean_absolute_difference_as_percent_of_the_mean_size": 0.6, "mean_absolute_difference_in_changes_between_members_as_percent_of_their_mean_size": 3.1}, "rev-vdW-DF2 against r²SCAN+rVV10": {"on_each_member's_sign": {"agree": 2, "disagree": 0}, "on_each_pair's_order": {"agree": 1, "disagree": 0}, "mean_difference": -0.295, "mean_absolute_difference_as_percent_of_the_mean_size": 11.8, "mean_absolute_difference_in_changes_between_members_as_percent_of_their_mean_size": 9.3}, "RPBE against r²SCAN+rVV10": {"on_each_member's_sign": {"agree": 2, "disagree": 0}, "on_each_pair's_order": {"agree": 1, "disagree": 0}, "mean_difference": -0.355, "mean_absolute_difference_as_percent_of_the_mean_size": 14.2, "mean_absolute_difference_in_changes_between_members_as_percent_of_their_mean_size": 5.2}}}, {"quantity": "the largest rise on the whole way from the reactants to the products, any desorption included, in eV", "methods_and_checks": [{"for": ["Ge, at two bonded surface atoms (Ge–I and Ge–H)"], "about": "Plane-wave PAW DFT on slabs in the DFT code, with no zero-point terms. A learned potential proposed the structures, r²SCAN+rVV10 converged them, and any other method is a single point on those. This sort of step missed our check against measurements. Against 6 measured barriers to the desorption of H₂ from Si, Ge and diamond, and of HCl and HBr from Ge, with zero-point terms added and the lowest of our mechanisms for each, r²SCAN+rVV10 was off by 0.33 eV on average (15% of their mean size), and too high in 4. On the same structures the error was 0.34 eV (15%) in HSE06-D3(BJ), 0.43 eV (19%) in rev-vdW-DF2, 0.49 eV (21%) in RPBE. Of 8 differences over 0.3 eV between those cases, r²SCAN+rVV10 had the right sign in 8, and was off by 0.63 eV (39%) on average. Most of the references rest on desorption peaks with an assumed prefactor, and are uncertain by about 15%. The largest misses, on diamond, are each for one mechanism. RPBE has no dispersion term, so can put a state that dispersion binds, as it does a large adsorbed molecule, far too high. The methods' agreement is therefore also counted without it. A value “on a cluster” is a hybrid's on the slab, corrected to the named method on a cluster that is cut from it, and so isn't independent of that hybrid's."}, {"for": ["Si, at two bonded surface atoms (Si–I and Si–H)"], "about": "Plane-wave PAW DFT on slabs in the DFT code, with no zero-point terms. A learned potential proposed the structures, r²SCAN+rVV10 converged them, and any other method is a single point on those. This sort of step missed our check against measurements. Against 6 measured barriers to the desorption of H₂ from Si, Ge and diamond, and of HCl and HBr from Ge, with zero-point terms added and the lowest of our mechanisms for each, r²SCAN+rVV10 was off by 0.33 eV on average (15% of their mean size), and too high in 4. On the same structures the error was 0.34 eV (15%) in HSE06-D3(BJ), 0.43 eV (19%) in rev-vdW-DF2, 0.49 eV (21%) in RPBE. Of 8 differences over 0.3 eV between those cases, r²SCAN+rVV10 had the right sign in 8, and was off by 0.63 eV (39%) on average. Most of the references rest on desorption peaks with an assumed prefactor, and are uncertain by about 15%. The largest misses, on diamond, are each for one mechanism. RPBE has no dispersion term, so can put a state that dispersion binds, as it does a large adsorbed molecule, far too high. The methods' agreement is therefore also counted without it."}], "members": [{"member": "Ge, at two bonded surface atoms (Ge–I and Ge–H)", "r²SCAN+rVV10": 2.4, "CCSD(T) on a cluster": 2.5, "HSE06-D3(BJ)": 2.52, "rev-vdW-DF2": 1.96, "RPBE": 1.68, "ωB97M-V on a cluster": 2.52}, {"member": "Si, at two bonded surface atoms (Si–I and Si–H)", "note": "Its own record lists a doubt.", "r²SCAN+rVV10": 3.16, "HSE06-D3(BJ)": 3.29, "rev-vdW-DF2": 3.1, "RPBE": 2.6}], "agreement": {"margin": 0.03, "all methods but CCSD(T) on a cluster and RPBE and ωB97M-V on a cluster": {"on_each_member's_sign": {"agree": 2, "disagree": 0}, "on_each_pair's_order": {"agree": 1, "disagree": 0}}, "all methods": {"on_each_member's_sign": {"agree": 2, "disagree": 0}, "on_each_pair's_order": {"agree": 1, "disagree": 0}}, "HSE06-D3(BJ) against r²SCAN+rVV10": {"on_each_member's_sign": {"agree": 2, "disagree": 0}, "on_each_pair's_order": {"agree": 1, "disagree": 0}, "mean_difference": 0.125, "mean_absolute_difference_as_percent_of_the_mean_size": 4.5, "mean_absolute_difference_in_changes_between_members_as_percent_of_their_mean_size": 1.3}, "rev-vdW-DF2 against r²SCAN+rVV10": {"on_each_member's_sign": {"agree": 2, "disagree": 0}, "on_each_pair's_order": {"agree": 1, "disagree": 0}, "mean_difference": -0.25, "mean_absolute_difference_as_percent_of_the_mean_size": 9.0, "mean_absolute_difference_in_changes_between_members_as_percent_of_their_mean_size": 50.0}, "RPBE against r²SCAN+rVV10": {"on_each_member's_sign": {"agree": 2, "disagree": 0}, "on_each_pair's_order": {"agree": 1, "disagree": 0}, "mean_difference": -0.64, "mean_absolute_difference_as_percent_of_the_mean_size": 23.0, "mean_absolute_difference_in_changes_between_members_as_percent_of_their_mean_size": 21.1}}}, {"quantity": "the reaction energy, in eV", "methods_and_checks": [{"for": ["Ge, at two bonded surface atoms (Ge–I and Ge–H)"], "about": "Plane-wave PAW DFT on slabs in the DFT code, with no zero-point terms. A learned potential proposed the structures, r²SCAN+rVV10 converged them, and any other method is a single point on those. This sort of step missed our check against measurements. Against 6 measured barriers to the desorption of H₂ from Si, Ge and diamond, and of HCl and HBr from Ge, with zero-point terms added and the lowest of our mechanisms for each, r²SCAN+rVV10 was off by 0.33 eV on average (15% of their mean size), and too high in 4. On the same structures the error was 0.34 eV (15%) in HSE06-D3(BJ), 0.43 eV (19%) in rev-vdW-DF2, 0.49 eV (21%) in RPBE. Of 8 differences over 0.3 eV between those cases, r²SCAN+rVV10 had the right sign in 8, and was off by 0.63 eV (39%) on average. Most of the references rest on desorption peaks with an assumed prefactor, and are uncertain by about 15%. The largest misses, on diamond, are each for one mechanism. RPBE has no dispersion term, so can put a state that dispersion binds, as it does a large adsorbed molecule, far too high. The methods' agreement is therefore also counted without it. A value “on a cluster” is a hybrid's on the slab, corrected to the named method on a cluster that is cut from it, and so isn't independent of that hybrid's."}, {"for": ["Si, at two bonded surface atoms (Si–I and Si–H)"], "about": "Plane-wave PAW DFT on slabs in the DFT code, with no zero-point terms. A learned potential proposed the structures, r²SCAN+rVV10 converged them, and any other method is a single point on those. This sort of step missed our check against measurements. Against 6 measured barriers to the desorption of H₂ from Si, Ge and diamond, and of HCl and HBr from Ge, with zero-point terms added and the lowest of our mechanisms for each, r²SCAN+rVV10 was off by 0.33 eV on average (15% of their mean size), and too high in 4. On the same structures the error was 0.34 eV (15%) in HSE06-D3(BJ), 0.43 eV (19%) in rev-vdW-DF2, 0.49 eV (21%) in RPBE. Of 8 differences over 0.3 eV between those cases, r²SCAN+rVV10 had the right sign in 8, and was off by 0.63 eV (39%) on average. Most of the references rest on desorption peaks with an assumed prefactor, and are uncertain by about 15%. The largest misses, on diamond, are each for one mechanism. RPBE has no dispersion term, so can put a state that dispersion binds, as it does a large adsorbed molecule, far too high. The methods' agreement is therefore also counted without it."}], "members": [{"member": "Ge, at two bonded surface atoms (Ge–I and Ge–H)", "r²SCAN+rVV10": 2.4, "CCSD(T) on a cluster": 2.5, "HSE06-D3(BJ)": 2.52, "rev-vdW-DF2": 1.96, "RPBE": 1.49, "ωB97M-V on a cluster": 2.52}, {"member": "Si, at two bonded surface atoms (Si–I and Si–H)", "note": "Its own record lists a doubt.", "r²SCAN+rVV10": 3.16, "HSE06-D3(BJ)": 3.29, "rev-vdW-DF2": 3.1, "RPBE": 2.57}], "agreement": {"margin": 0.03, "all methods but CCSD(T) on a cluster and RPBE and ωB97M-V on a cluster": {"on_each_member's_sign": {"agree": 2, "disagree": 0}, "on_each_pair's_order": {"agree": 1, "disagree": 0}}, "all methods": {"on_each_member's_sign": {"agree": 2, "disagree": 0}, "on_each_pair's_order": {"agree": 1, "disagree": 0}}, "HSE06-D3(BJ) against r²SCAN+rVV10": {"on_each_member's_sign": {"agree": 2, "disagree": 0}, "on_each_pair's_order": {"agree": 1, "disagree": 0}, "mean_difference": 0.125, "mean_absolute_difference_as_percent_of_the_mean_size": 4.5, "mean_absolute_difference_in_changes_between_members_as_percent_of_their_mean_size": 1.3}, "rev-vdW-DF2 against r²SCAN+rVV10": {"on_each_member's_sign": {"agree": 2, "disagree": 0}, "on_each_pair's_order": {"agree": 1, "disagree": 0}, "mean_difference": -0.25, "mean_absolute_difference_as_percent_of_the_mean_size": 9.0, "mean_absolute_difference_in_changes_between_members_as_percent_of_their_mean_size": 50.0}, "RPBE against r²SCAN+rVV10": {"on_each_member's_sign": {"agree": 2, "disagree": 0}, "on_each_pair's_order": {"agree": 1, "disagree": 0}, "mean_difference": -0.75, "mean_absolute_difference_as_percent_of_the_mean_size": 27.0, "mean_absolute_difference_in_changes_between_members_as_percent_of_their_mean_size": 42.1}}}]}